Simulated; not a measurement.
{"formula": "SrAg2SiSe2S2", "space_group": "C2", "property": "spin–orbit splittings at the band edges", "method": {"name": "r²SCAN with spin–orbit coupling", "program": "dft", "known_error": "In our tests on 11 semiconductors with no atom heavier than tellurium, r²SCAN's split-off energies were typically 5% under the measured ones (in Carrier and Wei, arXiv:cond-mat/0403409), while its gaps are usually too narrow, and its spin splittings have had only one test against measurement (Sakano et al., arXiv:1205.3005)."}, "notes": ["The bands, and so the gap, were made self-consistent with spin–orbit coupling, with no atom moved.", "Coordinates of k are in the reciprocal axes of the conventional cell.", "The remaining notes are on the crystal's structure and ground state.", "r²SCAN puts Cu's and Ag's filled d levels too high, so such a compound's gap is typically 0.6 to 1.1 eV too narrow, and can close."], "structure": {"cell": {"a": 10.327, "b": 7.018, "c": 6.907, "beta": 131.11}, "sites": [["Ag", "4c", 0.1957, 0, 0.2095], ["Sr", "2a", 0, 0.4991, 0], ["Si", "2b", 0, 0.0152, 0.5], ["Se", "4c", 0.1589, 0.8165, 0.8476], ["S", "4c", 0.1607, 0.188, 0.4808]], "relaxed_in": "r²SCAN", "starting_structure": "a calculated one from the Open Quantum Materials Database"}, "values": {"r²SCAN_gap_without_the_coupling_eV": 0.83, "r²SCAN_gap_with_the_coupling_eV": 0.83, "valence_top_at": "zone-boundary point k = (1, 0, 0)", "conduction_bottom_at": "Γ", "valence_spin_splitting_meV": 0, "valence_spin_splitting_coefficient_α_eV_Å": "under 0.05", "conduction_spin_splitting_meV": 0, "conduction_spin_splitting_coefficient_α_eV_Å": 0.09}, "ground_state": {"method": "r²SCAN", "program": "dft", "energy_above_hull_meV_per_atom": 22, "magnetic_order": "none"}, "notes_on_the_results": {"notes": ["Without the coupling, neither edge is a threefold level that lies clear of the other bands, so no split-off energy is given.", "Spins at the valence edge: the band's two branches lie within 1 meV of each other. Near the zone-boundary point k = (1, 0, 0) they have no splitting that is linear in k, or one with a coefficient under 0.05 eV Å. The fit gives about 0.034, which is too small to be resolved here.", "Spins at the conduction edge: the band's two branches lie within 1 meV of each other. Near Γ they part by 2αk, with a linear coefficient α of 0.09 eV Å roughly along [1 0 3] and under 0.05 across it. The spins mix Rashba's pattern with Dresselhaus's. Their component along any one axis makes up at most 82% of their squared length, with each direction of k weighted by its splitting squared. Rashba's pattern makes up 66% of the spins' squared length, with the same weights."]}, "run_times": {"this_property": ["r²SCAN+SOC single point with band energies (8 atoms, 96 k-points, with a search for the band edges over many further k-points): 38 s on 16 vCPUs (AMD EPYC)."]}}